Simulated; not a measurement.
{"formula": "SrSnOTe", "space_group": "Pnma", "property": "Seebeck coefficient against doping and temperature", "of": {"carriers": "electrons"}, "method": {"name": "Boltzmann equation at a constant relaxation time, on r²SCAN's bands with spin–orbit coupling and without rVV10", "program": "The DFT code and BoltzTraP2 26.3.1", "known_error": "In our only tests with gaps over 1 eV in r²SCAN, on three oxides and TiCoSb, whose gaps reach 2.2 eV, it fell short of all 14 measured coefficients, typically by a third. Our checks add no k-points between the lines that a note describes, so a value can occasionally be off by several times what they show, above all where many bands cross near an edge, as in a supercell."}, "notes": ["Each mass is that of one parabolic band with as many electrons and the same conductivity or Seebeck coefficient.", "While one sign of carrier conducts, the coefficient depends on how the relaxation time changes with energy, and not on its length. The second set of values has scattering in proportion to the density of states, which in doped crystals missed measurements by more, nearly always falling short, and sometimes had the wrong sign.", "The highest power factor is sought among the dopings of 10¹⁷ to 10²¹ per cm³ that give the coefficient the carriers' own sign, and leave the Fermi level within 0.5 eV of the gap.", "Doping only moves the Fermi level in the static crystal's bands, which is crude at 10²¹ per cm³. Phonon drag and polarons are left out, and whether the crystal can be so doped or so heated isn't calculated.", "The remaining notes are on the crystal's structure and ground state.", "The gap in r²SCAN+rVV10 is typically 20 to 30% too narrow, by our tests."], "caution": "Some of these results are doubtful; see the notes after them.", "values": {"net_doping_per_cm3": [1e+18, 1e+19, 1e+20, 1e+21], "seebeck_coefficient_microvolt_per_K": {"300 K": [-568, -371, -184, -61], "600 K": [-664, -466, -273, -111], "900 K": [-711, -522, -326, -146]}, "seebeck_coefficient_with_scattering_by_density_of_states_microvolt_per_K": {"300 K": [-527, -330, -144, -24], "600 K": [-606, -408, -214, -59], "900 K": [-628, -459, -264, -92]}, "seebeck_coefficient_by_axis_microvolt_per_K": {"a": {"300 K": [-566, -369, -181, -56], "600 K": [-658, -460, -266, -105], "900 K": [-710, -516, -320, -142]}, "b": {"300 K": [-571, -374, -187, -61], "600 K": [-666, -468, -274, -110], "900 K": [-707, -522, -326, -145]}, "c": {"300 K": [-561, -365, -198, -128], "600 K": [-752, -554, -364, -171], "900 K": [-772, -597, -398, -189]}}, "conductivity_over_relaxation_time_1e18_per_ohm_m_s": {"300 K": [0.042, 0.42, 4.2, 37], "600 K": [0.04, 0.4, 3.9, 35], "900 K": [0.037, 0.37, 3.6, 33]}, "conductivity_over_relaxation_time_by_axis_1e18_per_ohm_m_s": {"a": {"300 K": [0.067, 0.67, 6.5, 54], "600 K": [0.061, 0.61, 6.0, 51], "900 K": [0.054, 0.54, 5.3, 47]}, "b": {"300 K": [0.058, 0.58, 5.8, 53], "600 K": [0.056, 0.56, 5.5, 50], "900 K": [0.052, 0.51, 5.1, 46]}, "c": {"300 K": [0.0023, 0.023, 0.21, 4.8], "600 K": [0.0031, 0.032, 0.33, 5.5], "900 K": [0.0044, 0.043, 0.45, 5.6]}}, "undoped_seebeck_coefficient_microvolt_per_K": {"600 K": 31, "900 K": 29}, "undoped_seebeck_coefficient_with_scattering_by_density_of_states_microvolt_per_K": {"600 K": 656, "900 K": 477}, "undoped_seebeck_coefficient_by_axis_microvolt_per_K": {"a": {"600 K": -539, "900 K": -329}, "b": {"600 K": 266, "900 K": 194}, "c": {"600 K": 760, "900 K": 366}}, "undoped_conductivity_over_relaxation_time_1e18_per_ohm_m_s": {"600 K": 5.2e-05, "900 K": 0.0052}, "undoped_conductivity_over_relaxation_time_by_axis_1e18_per_ohm_m_s": {"a": {"600 K": 5.3e-05, "900 K": 0.0053}, "b": {"600 K": 9.1e-05, "900 K": 0.0091}, "c": {"600 K": 1.2e-05, "900 K": 0.0011}}, "undoped_carriers_of_each_sign_per_cm3": {"600 K": 600000000000000.0, "900 K": 6.4e+16}, "fermi_level_above_the_conduction_band_bottom_eV": {"300 K": [-0.11, -0.05, 0.02, 0.18], "600 K": [-0.27, -0.15, -0.02, 0.16], "900 K": [-0.46, -0.28, -0.1, 0.13]}, "conductivity_mass_in_electron_masses": {"300 K": [0.67, 0.67, 0.68, 0.75], "600 K": [0.71, 0.71, 0.72, 0.8], "900 K": [0.77, 0.77, 0.78, 0.86]}, "seebeck_mass_in_electron_masses": {"300 K": [1.8, 1.8, 1.8, 2.1], "600 K": [1.9, 1.9, 1.9, 2.0], "900 K": [1.9, 1.9, 1.9, 2.0]}, "highest_power_factor_over_relaxation_time_1e10_W_per_m_K2_s": {"300 K": 15, "600 K": 44, "900 K": 71}, "doping_at_that_power_factor_per_cm3": {"300 K": 2e+20, "600 K": 7e+20, "900 K": 9e+20}, "seebeck_coefficient_at_that_power_factor_microvolt_per_K": {"300 K": -126, "600 K": -133, "900 K": -154}, "gap_of_these_bands_eV": 1.25}, "structure": {"cell": {"a": 8.511, "b": 4.299, "c": 11.291}, "sites": [["Sr", "4c", 0.1631, 0.25, 0.0574], ["Sn", "4c", 0.0646, 0.25, 0.7301], ["O", "4c", 0.4727, 0.25, 0.6046], ["Te", "4c", 0.1603, 0.25, 0.3573]], "relaxed_in": "r²SCAN+rVV10", "starting_structure": "a calculated one from the Open Quantum Materials Database"}, "ground_state": {"method": "r²SCAN+rVV10", "program": "dft", "energy_above_hull_meV_per_atom": 57, "magnetic_order": "none"}, "notes_on_the_results": {"notes": ["The bands have a gap of 1.25 eV, against a gap of 1.31 eV without spin–orbit coupling.", "Within 0.3 eV of their bottom, the conduction bands have minima at a point near k = (0, 0.46, 0.11) (2 valleys), at Γ (one valley, 0.15 eV higher), at a point near k = (0, 0.46, 0.5) (2 valleys, 0.18 eV higher), at the zone-boundary point k = (0, 0.5, 0.5) (one valley, 0.20 eV higher) and further off at other points. Here k is in the reciprocal axes of the conventional cell. Valleys with a barrier of under 15 meV between them count as one. Where two bands cross, the interpolation can make the crossing look like a valley.", "The sums count the calculated bands' states within 1.2 eV of the band edges, with BoltzTraP2's limit on the Fermi function's argument (fd._FD_XMAX) set to 60. For the second set, our script finds the mean squared velocity at each energy in bins of 0.005 meV, on up to eight randomly shifted k-meshes.", "BoltzTraP2 interpolated the bands from 723 k-points that symmetry leaves distinct, and misses further points near the edges by about 1 meV. The crystal's lattice planes lie up to 11.3 Å apart, so each k-point near a band edge was put on a line of 12 across the zone, at right angles to those planes. As a check, the sums were repeated with lines of half as many, and with a Fourier series that is smoother from one line to the next, each time with other random shifts. That changes the given tables of Seebeck coefficients and conductivities by 3% or less, with a coefficient's size taken as at least 86 μV/K and at most 500.", "At 900 K and light doping, the undoped crystal's own electrons and holes shrink the second set's values. Those values then hang on the gap.", "The undoped values hang on the gap, and the coefficient above all on the assumption that electrons and holes have the same relaxation time. At 600 and 900 K they hold only for a perfect crystal, since a real one's defects can outnumber so few carriers. At 300 K so few carriers cross the gap that they aren't given.", "The values without an axis are for grains of all orientations side by side. It can conduct under 5% as well along c as it does at best, so the coefficient there is of little use, and a few carriers of the other sign can set it.", "The remaining notes are on the crystal's structure and ground state.", "The crystal's relaxation moved far from the starting structure."]}, "run_times": {"this_property": ["r²SCAN single point, 2 runs (16 atoms): 15 s (30 k-points) and 27 s (108 k-points) on 4 vCPUs (AMD EPYC).", "r²SCAN single point with band energies (16 atoms, 30 k-points, bands at 54 k-points): 13 s on 16 vCPUs (AMD EPYC).", "r²SCAN single point with band energies, 2 runs (16 atoms, 30 k-points): 25 s (bands at 16 k-points) and 28 s (bands at 19 k-points) on 4 vCPUs (AMD EPYC).", "r²SCAN+SOC single point with band energies, 5 runs (16 atoms, 30 k-points): from 30 s (bands at 14 k-points) to 6.0 min (bands at 131 k-points) on 16 vCPUs (Intel Xeon), summing to 15 min.", "r²SCAN+SOC single point with band energies, 2 runs (16 atoms, 30 k-points, bands at 161 k-points): 2.0 to 6.3 min each on 16 vCPUs (Intel Xeon).", "BoltzTraP2, band interpolation and Boltzmann transport, 3 runs (16 atoms, 10 bands): from 19 s to 31 s (both of those: 723 irreducible k-points) on 4 vCPUs (AMD EPYC), summing to 76 s.", "BoltzTraP2, band interpolation and search for valleys (16 atoms, 10 bands, 407 irreducible k-points): 9 s on 4 vCPUs (AMD EPYC).", "Together these used 6.4 vCPU-hours."]}}